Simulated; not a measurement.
{"formula": "MgAg5Ga", "space_group": "P4/mmm", "property": "Bader charges", "method": {"name": "r²SCAN, with Bader's analysis of the density", "program": "our DFT code", "known_error": "In our tests on over 100 crystals, our DFT code's and VASP's mean charges of an element differed by 0.01 e in the median, and by about 0.3 e at most, in perchlorates, where our DFT code's match a calculation with all the electrons."}, "notes": ["Sites are numbered by element in the order of the structure's list, and are given only where an element's atoms differ by 0.05 e or more.", "A Bader charge is not an oxidation state: in a salt it's usually smaller, and in an alloy it also counts how the atoms share the space.", "Our own script averages the atoms' charges, and gives any maximum of the density on a bond between two like atoms of a non-metal or metalloid to those atoms.", "Electrons between the atoms, as in an electride, count as an atom's unless the density has a maximum there."], "structure": {"cell": {"a": 4.259, "c": 7.011}, "sites": [["Mg", "1a", 0, 0, 0], ["Ag", "1c", 0.5, 0.5, 0], ["Ag", "4i", 0, 0.5, 0.2809], ["Ga", "1d", 0.5, 0.5, 0.5]], "relaxed_in": "r²SCAN", "starting_structure": "a calculated one from the Alexandria database"}, "values": {"mean_charges_e": {"Mg": 1.56, "Ag": -0.37, "Ga": 0.3}, "charges_of_unlike_sites_e": {"Ag1": -0.42, "Ag2": -0.36}, "mean_basin_volumes_Å3": {"Mg": 6.4, "Ag": 21.2, "Ga": 14.6}}, "ground_state": {"method": "r²SCAN", "program": "our DFT code", "energy_above_hull_meV_per_atom": 69, "magnetic_order": "none"}, "run_times": {"this_property": ["Our DFT code, r²SCAN single point with Bader charges (7 atoms, 640 k-points): 19 s on 4 vCPUs (AMD EPYC)."]}}